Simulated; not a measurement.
{"formula": "RbTl2VBr6", "space_group": "R-3", "property": "effective masses", "method": {"name": "r²SCAN+U+rVV10 without spin–orbit coupling or phonons, as the bare bands' conductivity masses, averaged over each edge's carriers at 300 K", "program": "The DFT code and BoltzTraP2 26.3.1"}, "notes": ["A carrier's mass is the harmonic mean over directions.", "The distance to the next band is the least at one k-point, among the states within 0.1 eV of the edge.", "A density-of-states mass is that of one band with both spins which would hold as many carriers.", "Spin–orbit coupling on its heavy atoms can change the masses markedly.", "The moments are held in their order, which a real crystal may have lost at 300 K. Another order, even of nearly the same energy, can halve or double a heavy mass.", "These masses can depend strongly on the U, and with the same U two codes differed by a quarter in one of our tests. Real carriers in such a crystal may hop as small polarons, which are left out.", "Coordinates of k are in the reciprocal axes of the conventional cell.", "The remaining notes are on the crystal's structure and ground state.", "In our tests on five chlorides and bromides, the gap in r²SCAN with a U was up to 1.5 eV too narrow.", "r²SCAN+U+rVV10 can choose the wrong magnetic order, or give one to a crystal that really has none."], "caution": "Some of these results are doubtful; see the notes after them.", "structure": {"cell": {"a": 8.306, "c": 17.135}, "sites": [["Rb", "3a", 0, 0, 0], ["Tl", "6c", 0, 0, 0.2656], ["V", "3b", 0, 0, 0.5], ["Br", "18f", 0.0331, 0.2666, 0.5853]], "relaxed_in": "r²SCAN+U+rVV10 (U = 1 eV on V)", "starting_structure": "a calculated one from the Alexandria database"}, "values": {"electron_mass_mₑ": 6.0, "electron_masses_by_direction_mₑ": {"in the ab plane": 9.8, "along c": 3.4}, "electron_density_of_states_mass_mₑ": 3.2, "effective_density_of_conduction_states_at_300_K_per_cm3": 1.5e+20, "conduction_bottom_at": "Γ", "distance_to_the_next_conduction_band_of_its_spin_eV": 1.36, "distance_to_the_conduction_bottom_of_the_other_spin_eV": 1.27, "hole_mass_mₑ": 4.7, "hole_masses_by_direction_mₑ": {"in the ab plane": 3.6, "along c": 13}, "hole_density_of_states_mass_mₑ": 5.7, "effective_density_of_valence_states_at_300_K_per_cm3": 3.4e+20, "valence_top_at": "zone-boundary point k = (0.5, 0, 0.5)", "distance_to_the_next_valence_band_of_its_spin_eV": 0.01, "distance_to_the_valence_top_of_the_other_spin_eV": 0.21}, "ground_state": {"method": "r²SCAN+U+rVV10", "program": "dft", "energy_above_hull_meV_per_atom": 50, "magnetic_order": "ferromagnetic", "kind_of_order_is_decided_in_this_method": false}, "notes_on_the_results": {"notes": ["HSE06 puts the valence top at zone-boundary point k = (0, 0, 1.5), so the holes' masses may differ from these.", "The gap of these bands, 1.32 eV, is well under HSE06's, 2.50, but HSE06 can overstate the gaps of such compounds, so either may be the nearer.", "The remaining notes are on the crystal's structure and ground state.", "The crystal's relaxation moved far from the starting structure.", "The crystal's relaxation began in space group R3 with 10 atoms in the primitive cell, and ended within 0.03 Å of the higher symmetry of space group R-3.", "The magnetic order is undecided, since the lowest states are too close to rank with confidence. The spins lie 7.5 Å or more apart and hardly couple, so they would be paramagnetic at all but the lowest temperatures.", "The gap depends on the order: in r²SCAN+U+rVV10 and on the same k-points, another state, with opposed spins and no net moment, has a gap that is 0.08 eV wider."], "on_the_method": {"known_error": "We have no test on magnets or on bands as narrow as its electrons' and holes', whose masses depend strongly on the functional and the U, and whose real carriers often hop as small polarons."}}, "run_times": {"this_property": ["r²SCAN+U+rVV10 single point with band energies, 5 runs (10 atoms, 6×6×6 k-mesh, spin-polarised): from 18 s (bands at 30 k-points) to 86 s (bands at 320 k-points) on 16 vCPUs, summing to 4.4 min.", "BoltzTraP2, band interpolation and Boltzmann transport (10 atoms, 7 bands, 488 irreducible k-points): 5 s on 4 vCPUs (AMD EPYC).", "Together these used 71 vCPU-minutes."]}}